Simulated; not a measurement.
{"formula": "RbPbScF6", "space_group": "Imma", "property": "refractive index and optical absorption", "method": {"name": "r²SCAN by independent particles, moved to HSE06's gap, without excitons, local fields, phonons or spin–orbit coupling", "program": "dft", "known_error": "In our tests on 54 crystals with direct gaps over 1.2 eV, it missed the refractive index measured below the gap by 3% on average, while Abbe numbers were about a quarter too high, and absorption near the edge was often only half the measured."}, "notes": ["If p, d or f levels of Pb form a band edge, spin–orbit coupling mixes them, which can brighten a weak or forbidden transition, though not one that parity forbids, and can shrink the spread between polarisations.", "The onsets share the error of HSE06's gap. In our tests on ten halides of Tl or Pb, HSE06 without spin–orbit coupling missed the measured gap by 0.3 eV on average, either way.", "In our tests on five halides of Tl or Pb, HSE06's gap with the coupling was 0.4 to 1.0 eV narrower than the measured one.", "Coordinates of k are in the reciprocal axes of the conventional cell.", "The remaining notes are on the crystal's structure and ground state.", "The gap of a halide in r²SCAN is typically 25 to 35% too narrow, by our tests.", "With spin–orbit coupling a gap in r²SCAN is usually too narrow, so it needn't be nearer the real one than the gap without."], "caution": "Some of these results are doubtful; see the notes after them.", "structure": {"cell": {"a": 7.733, "b": 7.927, "c": 10.601}, "sites": [["Rb", "4e", 0, 0.25, 0.594], ["Pb", "4a", 0, 0, 0], ["Sc", "4c", 0.25, 0.25, 0.25], ["F", "4e", 0, 0.25, 0.1887], ["F", "4e", 0, 0.25, 0.8732], ["F", "16j", 0.2165, 0.0734, 0.3816]], "relaxed_in": "r²SCAN", "starting_structure": "a calculated one from the Alexandria database"}, "values": {"refractive_index_at_long_wavelengths": 1.56, "electronic_permittivity": 2.44, "refractive_index_at_589_nm": 1.58, "refractive_index_at_589_nm_by_polarisation": {"along a": 1.56, "along b": 1.6, "along c": 1.58}, "birefringence_at_long_wavelengths": 0.038, "birefringence_at_589_nm": 0.042, "abbe_number": 46, "onset_of_direct_absorption_at_1_per_μm_eV": 5.84, "onset_above_band_gap_eV": 0.34, "onset_of_direct_absorption_at_10_per_μm_eV": 6.42, "direct_absorption_at_589_nm_per_μm": 0, "efficiency_of_an_ideal_solar_cell_0.5_μm_thick_by_direct_absorption_percent": 0.0}, "ground_state": {"method": "r²SCAN", "program": "dft", "energy_above_hull_meV_per_atom": 52, "magnetic_order": "none"}, "notes_on_the_results": {"notes": ["Every transition is moved up by 0.92 eV, which makes the least direct gap 5.51 eV, as in HSE06. That is also its band gap.", "The transition across r²SCAN's least direct gap, at the zone-boundary point k = (0, 0, 1), is weak: its Kane energy 2|p|²/m is 0.18 eV, as a mean over polarisations (0.00 along a, 0.54 along b and 0.00 along c). The first transition at that point whose mean Kane energy is 1 eV or more lies 0.88 eV higher.", "Direct absorption that is under 1 per μm, but can still matter in a thick piece, begins at the least direct gap of 5.51 eV.", "Some polarisation reaches 1 per μm at 5.60 eV, and at 6.41 eV all of them do, a spread of 0.81 eV. By axis, it is first reached at 6.41 eV along a, 5.60 eV along b and 6.15 eV along c.", "Up to 13 eV, the mean ε₂, smoothed by 0.1 eV, has peaks of 1.5 at 6.7 eV, 2.6 at 7.9 eV, 3.0 at 9.3 eV and 2.0 at 11.5 eV.", "Spin–orbit coupling, which is left out, narrows the least direct gap by 0.36 eV, and may move the onsets by as much."]}, "run_times": {"this_property": ["HSE06 single point with band energies (18 atoms, 16 k-points, bands at 3 k-points): 14 s on 16 vCPUs (Intel Xeon).", "r²SCAN single point with independent-particle optics (18 atoms, 4×4×4 k-mesh, 151 bands, k·p interpolation between the k-points): 2.1 min on 4 vCPUs (Intel Xeon).", "r²SCAN single point with independent-particle optics (18 atoms, 4×4×4 k-mesh, 1 k-point for the optics, 49 empty bands): 43 s on 4 vCPUs (Intel Xeon).", "Together these used 15 vCPU-minutes."]}}